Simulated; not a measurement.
{"material": "Sr on ZnTe(001)", "family": "semiconductors under one contact", "design": {"semiconductor": "ZnTe", "face": "(001)", "contact": "Sr"}, "name": "Sr on ZnTe(001)", "semiconductor": "ZnTe", "semiconductor_face": "(001)", "contact": "Sr", "contact_structure": "fcc", "contact_space_group": "Fm-3m", "spin": "none, so any magnetic order is left out", "terminating_element": null, "segregated_element": null, "method": "Periodic cells of alternating semiconductor and contact, each with two interfaces and its own orientation of the contact, which takes the strain. The learned potential PET-MAD chose each cell's endings and arrangement. Our DFT code then relaxed all but the semiconductor's middle in r²SCAN (PAW, 480 eV). A barrier joins r²SCAN's Fermi level to the bulk's HSE06 band edges through the electrostatic potential in that middle, with spin–orbit coupling in the valence edge. It and the interface energy are means of the cell's two interfaces. The interface energy is against the bulk semiconductor and the strained contact, whose strain energy is the learned potential's, at the chemical potentials given, which are in the middle of any range that is left free, and against the pure element for any added atoms. That with no reservoir has each cell at the potentials that favour it least, of those that the two crystals allow. A relaxation has settled once its forces are under 0.12 eV/Å and the next step promises under 0.03 eV, or once they are under 0.35 eV/Å and two steps have gained under 0.03 eV.", "check_against_measurements": {"summary": "The calculated electron barriers were compared with 84 published values, for cleanly laid metals and a few silicides on 16 semiconductors, and their difference between two semiconductors under one contact was 0.42 eV off (root mean square), or 0.38 eV without two partly finished cases. Diamond, SiC, GaN and ZnO were then set aside, as their barriers had been 0.6 to 1.2 eV off in separate checks of changing the contact, and on the other eleven it was 0.30 eV off, against 0.58 eV for predicting none, with barriers that were 0.16 eV too low on average, and nearly 0.4 eV on ZnS, ZnTe and CdTe. The difference between two contacts on one III–V crystal was worse than predicting none, and so was that between two nitrides or other such compounds on Si or Ge. On Ge, counting a later comparison, six of the seven contacts that were calculated under 0.35 eV measure 0.49 to 0.60. The ordered alloys, InAs, GaSb, AlSb, AlP, BP, BAs, BeTe, CdSe, the polar faces of CdS, compound contacts on any of these but Si and Ge, hole barriers, interface energies and the effect of changing the face are unchecked.", "properties": {"electron barrier": {"bar": "missed, with an error in a change of 0.42 eV, against a bar of 0.40 and 1.50 for predicting no change, once two partly finished cases are counted", "least_change_taken_as_resolved": "0.45 eV"}}, "failed": {"a barrier's change between two contacts on one III–V crystal": "an error in a change of 0.22 eV, against a bar of 0.40 and 0.17 for predicting no change", "a barrier's change between two nitrides or other such compounds on Si or Ge": "an error in a change of 0.36 eV, against a bar of 0.40 and 0.26 for predicting no change"}}, "notes": ["every interface is clean and at 0 K; the search lets the outer 3 to 4 Å of each crystal mix, which for a reactive metal can take up most or all of the contact, as that may be only 11 Å thick", "the search is short and can miss the lowest arrangement, and the barriers have no image lowering or band bending", "the k-mesh is shifted to leave out the zone's centre, so states at a band's very edge aren't sampled; a negative barrier means that the Fermi level lies in the band, and its size is rough", "VASP supplied the band edges' small steps from the k-mesh to the true extrema, and the spin–orbit shift"], "caution": "Some of these results are doubtful; see the notes after them.", "electron_barrier_eV": -0.03, "hole_barrier_eV": 1.99, "hse06_band_gap_eV": 1.96, "interface_energy_J_per_m2": -4.06, "interface_energy_with_no_reservoir_J_per_m2": null, "values_are": "means over the cells", "cells_without_a_result": 0, "barrier_standard_error_eV": null, "barrier_standard_error_is": null, "chemical_potentials_against_the_elements_eV": {"Zn": -0.57, "Te": -0.57, "Sr": 0.0}, "cells": [{"contact_face": "(100)", "contact_strains_percent": [0.2, 0.2], "area_angstrom2": 37.4, "formula": "Sr11Te21Zn16", "electron_barrier_eV": -0.03, "hole_barrier_eV": 1.99, "interface_energy_J_per_m2": -4.06, "rough_electron_barriers_at_the_semiconductors_upper_and_lower_faces_from_the_field_in_its_middle_eV": null, "k_mesh": [4, 4, 1], "largest_force_eV_per_angstrom": 0.096, "relaxation_settled": true, "thickest_mixed_layer_angstrom": 7.1, "contact_atoms": 11, "contact_atoms_over_3.6_angstrom_from_the_semiconductors": 0, "structure_from_the_learned_potential": {"lattice_angstrom": [[4.324, 4.324, 0.0], [-4.324, 4.324, 0.0], [2.271, -2.005, 40.823]], "species": ["Te", "Te", "Te", "Sr", "Zn", "Zn", "Sr", "Sr", "Te", "Te", "Zn", "Zn", "Te", "Te", "Zn", "Zn", "Te", "Te", "Zn", "Zn", "Te", "Te", "Zn", "Zn", "Te", "Te", "Zn", "Zn", "Te", "Te", "Zn", "Zn", "Te", "Te", "Zn", "Zn", "Te", "Te", "Sr", "Sr", "Te", "Te", "Sr", "Sr", "Sr", "Sr", "Sr", "Sr"], "cartesian_positions_angstrom": [[-2.515, 4.17, -18.338], [2.034, 4.172, -18.007], [1.286, 1.356, -14.148], [2.478, 4.35, -14.175], [-2.715, 2.905, -14.309], [-0.598, 4.229, -13.93], [-0.039, 2.263, -11.32], [0.023, 6.4, -11.438], [2.209, 4.316, -10.145], [-2.208, 4.344, -10.023], [-0.034, 4.335, -8.396], [-4.316, 4.324, -8.365], [-0.003, 2.175, -6.919], [0.004, 6.484, -6.911], [2.162, 6.486, -5.35], [2.162, 2.162, -5.35], [-2.162, 4.324, -3.822], [2.162, 4.324, -3.822], [4.324, 4.324, -2.293], [0.0, 4.324, -2.293], [0.0, 2.162, -0.764], [0.0, 6.486, -0.764], [2.162, 6.486, 0.764], [2.162, 2.162, 0.764], [-2.162, 4.324, 2.293], [2.162, 4.324, 2.293], [4.324, 4.324, 3.822], [0.0, 4.324, 3.822], [0.0, 2.162, 5.35], [0.0, 6.486, 5.35], [2.162, 6.482, 6.835], [2.162, 2.159, 6.835], [2.16, 4.32, 8.404], [-2.164, 4.319, 8.404], [-0.002, 4.322, 9.873], [-0.002, -0.002, 9.873], [-0.005, 2.158, 11.566], [-0.003, 6.481, 11.567], [2.158, 4.319, 12.904], [-2.166, 4.322, 12.903], [4.32, 4.318, 15.466], [-0.007, 4.317, 15.467], [2.153, 6.479, 16.791], [2.156, 2.158, 16.801], [-0.012, 4.386, 20.093], [4.299, 4.283, 20.082], [1.993, 4.153, 24.003], [2.002, 0.174, 23.904]]}, "structure_relaxed_in_r2scan": {"lattice_angstrom": [[4.324, 4.324, 0.0], [-4.324, 4.324, 0.0], [2.063, -2.175, 40.858]], "species": ["Te", "Te", "Te", "Sr", "Zn", "Zn", "Sr", "Sr", "Te", "Te", "Zn", "Zn", "Te", "Te", "Zn", "Zn", "Te", "Te", "Zn", "Zn", "Te", "Te", "Zn", "Zn", "Te", "Te", "Zn", "Zn", "Te", "Te", "Zn", "Zn", "Te", "Te", "Zn", "Zn", "Te", "Te", "Sr", "Sr", "Te", "Te", "Sr", "Sr", "Sr", "Sr", "Sr", "Sr"], "cartesian_positions_angstrom": [[-2.207, 4.356, -18.334], [2.326, 4.4, -17.943], [1.67, 1.68, -14.118], [2.694, 4.717, -14.204], [-2.803, 3.295, -13.984], [-0.408, 3.738, -14.085], [-0.01, 2.135, -11.261], [-0.228, 6.152, -11.804], [2.174, 4.26, -10.11], [-2.234, 4.21, -9.937], [-0.059, 4.346, -8.419], [-4.356, 4.284, -8.368], [-0.006, 2.162, -6.886], [-0.008, 6.465, -6.856], [2.162, 6.486, -5.35], [2.162, 2.162, -5.35], [-2.162, 4.324, -3.822], [2.162, 4.324, -3.822], [4.324, 4.324, -2.293], [0.0, 4.324, -2.293], [0.0, 2.162, -0.764], [0.0, 6.486, -0.764], [2.162, 6.486, 0.764], [2.162, 2.162, 0.764], [-2.162, 4.324, 2.293], [2.162, 4.324, 2.293], [4.324, 4.324, 3.822], [0.0, 4.324, 3.822], [0.0, 2.162, 5.35], [0.0, 6.486, 5.35], [2.162, 6.486, 6.869], [2.162, 2.162, 6.869], [2.162, 4.325, 8.402], [-2.162, 4.325, 8.403], [-0.0, 4.326, 9.914], [-0.0, 0.002, 9.916], [-0.002, 2.166, 11.504], [-0.001, 6.488, 11.505], [2.159, 4.326, 12.93], [-2.164, 4.328, 12.927], [4.322, 4.341, 15.417], [-0.004, 4.33, 15.421], [2.151, 6.497, 16.87], [2.168, 2.176, 16.879], [0.046, 4.374, 20.133], [4.3, 4.298, 20.144], [1.978, 4.1, 24.338], [2.143, 0.177, 23.872]]}}], "notes_on_the_results": {"why_null": "Values of barrier_standard_error_eV, barrier_standard_error_is, rough_electron_barriers_at_the_semiconductors_upper_and_lower_faces_from_the_field_in_its_middle_eV and interface_energy_with_no_reservoir_J_per_m2 that aren't known to be sound are left out.", "notes": ["in cell 1 the two interfaces together are rich in the semiconductor's anions, as the search could choose among a face's endings and add atoms; a real contact with fewer to draw on could have another barrier", "in cell 1 none of the contact's atoms is clear of the semiconductor's, so the Fermi level is the reacted layer's, which needn't be a metal", "at electron barriers under 0.19 eV the Fermi level is inside r²SCAN's own conduction band, whose electrons may hold the barrier up", "in its cell the two crystals have mixed, so the interface isn't abrupt: the barrier there is that of the mixed layer found, and not of the contact's own crystal and face, and the interface energy includes the heat of that reaction, as far as this thin cell and short search let it go", "the search could add or remove atoms at the chemical potentials given, as if from a reservoir, and the interface energy includes what that gained", "the calculated gap is 0.2 to 0.4 eV narrower than the measured one"]}, "run_times": ["structure search with the learned potential PET-MAD, 2 runs (48 to 113 atoms): 323 to 654 s each on 16 vCPUs (AMD EPYC).", "r²SCAN relaxation in our DFT code (48 atoms): 99 s on 16 vCPUs (AMD EPYC).", "r²SCAN single point in our DFT code (48 atoms): 166 s on 16 vCPUs (Intel Xeon)."]}